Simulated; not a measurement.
{"formula": "ZrTa5Nb6", "space_group": "Immm", "property": "relaxed structure and formation energy", "method": {"name": "r²SCAN", "program": "dft", "known_error": "On alloys and other crystals with few anions or none in our tests, it missed measured formation enthalpies by 0.05 eV per atom and volumes by 1.5% on average. Its competing phases and elements may have used any of our builds. Put on one zero, their energies agreed within 0.13 meV per atom in nine of ten, but about one magnetic run in fifty ended in another state."}, "notes": ["A learned potential took the relaxation's first steps, and DFT finished it. No distortion of lower symmetry was looked for, except any that an order of spins or orbitals brings, so the crystal may be unstable against one.", "The values with spin–orbit coupling rest on a further run, with no atom moved. All the others leave it out.", "The hull is built from a list of measured and predicted phases of these elements, in the same method. Most of those were relaxed by a learned potential and then loosely by DFT, which in a few left the potential's cell as it was.", "In our tests the cohesive energies of 22 transition metals missed by 0.4 eV per atom on average, and a compound carries its elements' errors in proportion.", "The states at the Fermi level are averaged over about 0.1 eV.", "A label such as Ta1 counts that element's sites, in the structure's order.", "The formation energy is relative to ω-Zr (lower in r²SCAN than its usual form), bcc Ta and bcc Nb.", "Our list of phases has no other structure of this formula, so none was compared."], "structure": {"cell": {"a": 4.708, "b": 6.67, "c": 14.054}, "sites": [["Zr", "2a", 0, 0, 0], ["Ta", "2d", 0.5, 0, 0.5], ["Ta", "4i", 0, 0, 0.3329], ["Ta", "4j", 0.5, 0, 0.1668], ["Nb", "4h", 0, 0.2393, 0.5], ["Nb", "8l", 0, 0.2542, 0.1705]], "relaxed_in": "r²SCAN", "before_relaxation": {"source": "a calculated one from the Alexandria database", "space_group": "Immm", "cell": {"a": 4.74, "b": 6.685, "c": 14.074}, "sites": [["Zr", "2a", 0, 0, 0], ["Ta", "2d", 0.5, 0, 0.5], ["Ta", "4i", 0, 0, 0.3327], ["Ta", "4j", 0.5, 0, 0.167], ["Nb", "4h", 0, 0.2395, 0.5], ["Nb", "8l", 0, 0.254, 0.1701]]}}, "values": {"formation_energy_eV_per_atom": 0.038, "energy_above_hull_meV_per_atom": 43, "cohesive_energy_eV_per_atom": 6.97, "band_gap_eV": 0.0, "states_at_fermi_level_per_eV_per_atom": 1.44, "unenhanced_sommerfeld_coefficient_mJ_per_K2_per_mol_of_atoms": 3.4, "density_g_per_cm3": 11.69, "volume_Å3_per_atom": 18.39, "magnetic_order": "none", "formation_energy_with_spin_orbit_eV_per_atom": 0.034, "band_gap_with_spin_orbit_eV": 0.0, "states_at_fermi_level_with_spin_orbit_per_eV_per_atom": 1.44, "dimensions_of_bonding": 3, "is_polar": false, "nearest_neighbours_Å": {"Ta–Nb": 2.81, "Zr–Nb": 2.93}, "neighbours": {"Zr": "8 Nb (4 at 2.93 and 4 at 2.94 Å) and 6 Ta (4 at 3.32 and 2 at 3.34 Å)", "Ta1": "8 Nb (4 at 2.84 and 4 at 2.90 Å), 4 Ta at 3.33 Å and 2 Zr at 3.34 Å", "Ta2": "8 Nb (4 at 2.84 and 4 at 2.87 Å) and 6 Ta (2 at 3.32, 2 at 3.33 and 2 at 3.34 Å)", "Ta3": "8 Nb (2 at 2.81, 4 at 2.90 and 2 at 2.92 Å), 4 Ta (2 at 3.32 and 2 at 3.34 Å) and 2 Zr at 3.32 Å", "Nb1": "6 Ta (4 at 2.84 and 2 at 2.92 Å), 2 Zr at 2.93 Å and 6 Nb (1 at 3.19, 4 at 3.36 and 1 at 3.48 Å)", "Nb2": "7 Ta at 2.81 to 2.90 Å, 1 Zr at 2.94 Å and 6 Nb at 3.25 to 3.39 Å"}, "lowest_mixture_of_other_formulas": [{"formula": "Ta2Nb3", "space_group": "C2/m", "share_of_atoms": 0.833, "formation_energy_eV_per_atom": -0.005, "structure_is_by_analogy": true}, {"formula": "Ta", "space_group": "P-42_1m", "share_of_atoms": 0.083, "formation_energy_eV_per_atom": -0.01, "lies_below_the_elements_reference": true, "structure_is_from": "the Materials Project"}, {"formula": "Zr", "share_of_atoms": 0.083}], "energy_above_that_mixture_meV_per_atom": 43}, "notes_on_the_results": {"notes": ["No lower state came from starting with parallel or opposed spins."]}, "run_times": {"relaxation_and_ground_state": ["The learned potential PET-MAD, first guess at the structure, which DFT may not use (12 atoms): 11 s on 4 vCPUs (Intel Xeon).", "r²SCAN single point, 13 runs (12 atoms): from 13 s (144 k-points, light settings) to 44 s (144 k-points, spin-polarised, light settings) on 4 vCPUs, summing to 5.4 min.", "r²SCAN single point (12 atoms, 432 k-points): 12 s on 16 vCPUs (AMD EPYC).", "r²SCAN relaxation, 2 runs (12 atoms, 5 steps): 12 s (200 k-points) and 19 s (432 k-points) on 16 vCPUs (AMD EPYC).", "r²SCAN single point with band energies (12 atoms, 192 k-points, bands at 175 k-points): 23 s on 16 vCPUs (AMD EPYC).", "r²SCAN single point with density of states (12 atoms, 72 k-points, 576-point k-mesh for the density of states): 12 s on 16 vCPUs (AMD EPYC).", "r²SCAN+SOC single point with density of states (12 atoms, 72 k-points, 576-point k-mesh for the density of states): 30 s on 16 vCPUs (AMD EPYC).", "Together these used 51 vCPU-minutes."]}}